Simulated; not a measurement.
{"formula": "Cu2Au4ZnIn", "space_group": "R-3m", "property": "plasma frequency and Fermi velocity", "method": {"name": "r²SCAN", "program": "The DFT code and BoltzTraP2 26.3.1", "known_error": "In our tests on 28 metals, its plasma frequencies missed the measured ones by 13% in the median and were mostly too high, most of all in the magnets Fe and FeSn, at 1.7 and 2.6 times the measured."}, "notes": ["BoltzTraP2 interpolated the bands from 1248 irreducible k-points. The sums over the Fermi surface are at 300 K, without spin–orbit coupling. The plasma frequency is Drude's, unscreened. All electrons are taken to have one mean free path λ, which isn't calculated. Correlations that make electrons heavier are left out."], "values": {"plasma_frequency_eV": 7.88, "rms_fermi_velocity_1e5_m_per_s": 12.2, "resistivity_times_mean_free_path_1e-16_ohm_m2": 9.96, "lowest_plasma_frequency_eV": 7.18, "highest_plasma_frequency_eV": 8.21, "resistivity_times_mean_free_path_along_best_axis_1e-16_ohm_m2": 9.25, "resistivity_times_mean_free_path_along_worst_axis_1e-16_ohm_m2": 11.8}, "structure": {"cell": {"a": 4.477, "c": 22.14}, "sites": [["Cu", "6c", 0, 0, 0.2485], ["Au", "6c", 0, 0, 0.1178], ["Au", "6c", 0, 0, 0.3699], ["Zn", "3a", 0, 0, 0], ["In", "3b", 0, 0, 0.5]], "relaxed_in": "r²SCAN", "starting_structure": "a calculated one from the Alexandria database"}, "ground_state": {"method": "r²SCAN", "program": "dft", "energy_above_hull_meV_per_atom": 33, "magnetic_order": "none"}, "notes_on_the_results": {"notes": ["The plasma frequency is 8.21 eV in the ab plane and 7.18 along c, with a root mean square of 7.88. On their own k-mesh, these sums have 0.26 states per eV and atom at the Fermi level.", "The resistivity times λ is 9.25 × 10⁻¹⁶ Ω m² in the ab plane and 11.8 along c, with a harmonic mean of 9.96."]}, "run_times": {"this_property": ["r²SCAN single point with band energies, 2 runs (8 atoms, 392 k-points): 19 s (bands at 88 k-points) and 26 s (bands at 169 k-points) on 4 vCPUs (AMD EPYC).", "r²SCAN single point with band energies, 6 runs (8 atoms, 392 k-points): from 14 s (bands at 624 k-points) to 19 s (bands at 512 k-points) on 16 vCPUs (AMD EPYC), summing to 99 s.", "BoltzTraP2, band interpolation and Boltzmann transport, 4 runs (8 atoms, 5 bands): from 14 s (88 irreducible k-points) to 22 s (1,248 irreducible k-points) on 4 vCPUs (AMD EPYC), summing to 67 s.", "Together these used 34 vCPU-minutes."]}}